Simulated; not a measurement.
{"step": "cyclo[CCH2CHCHCH]* → cyclo[CCHCHCHCH]* + H*", "face": "HfN(100)", "about": "Part of a network of reactions for the thermal atomic layer deposition of HfN on itself. The slab was cut from the crystal at rev-vdW-DF2's lattice (a = 4.529 Å), and is 6.9 Å thick, with its lowest 50% of atoms held and Hf and N outermost. In rev-vdW-DF2 it had the lowest surface energy of 6 endings with the film's own formula, of 6 low-index faces that aren't polar, each in its smallest cell. In rev-vdW-DF2's tests of this slab with Cl, CO and an adatom, a finer k-mesh than the energies' moved an energy of adsorption by up to 0.02 eV (1.1%), a wider cell (where the site was the same) by 0.01 eV (0.6%), and more held layers by 0.07 eV (3.0%), where the percentages are of those energies' mean size. Its low work function can bring the program's warning of density in the vacuum, but 7.5 Å more vacuum moved the energies of NH₃, NH₂ and Br by at most 0.001 eV (0.1% of their binding). Vibrations are taken on a rigid slab, so by the reduced mass the stretch of a bond to one of its N, other than H's, can be a quarter or more too low.", "method": "Plane-wave PAW DFT in our DFT code. rev-vdW-DF2 made the structures and vibrations, from starts that learned potentials proposed, and r²SCAN+rVV10, optB88-vdW and RPBE are single points on those structures. optB88-vdW is close kin to rev-vdW-DF2, so their agreement shows little, and RPBE has no dispersion, so it binds large fragments too weakly. A star marks what is adsorbed. Each fragment is alone in its cell on a clean face, where a film that grows is crowded and rough. Energies are electronic, with no zero-point energy unless they say so. The slab is Hf40N40, with its lowest 40 atoms held, in a cell of 1.03 nm² by 25 Å, with a dipole correction. Its k-mesh is 2×2 shifted for structures and 3×3 for energies, which are extrapolated from a Gaussian smearing of 0.2 eV. Each energy had a search for lower electronic states. rev-vdW-DF2's also tested for a magnet, and the other methods have spin only where it found one. Wavenumbers are with the slab held still, so by the reduced mass the stretch of a bond to one of its atoms is too low, by up to about half where that atom is much the lighter. Reactants and products are each at their lowest found, and apart, from runs that aren't among those timed here. Atoms count as bonded within 1.22 times the sum of their covalent radii plus 0.1 Å, and hollows of different stacking aren't told apart.", "search": "The learned potential PET-MAD began 18 scans and 40 guesses with the bonds half made, and refined the lowest, which it also tried at 24 other places. Another learned potential climbed from 32 copies of the lowest tops. DFT tried 3 of the lowest paths, and a lower one may exist. Moves between sites and conformers are taken to be faster than the step. One calculator jumped between all these structures, which is the likely cause of any warning on its trajectory's energy.", "known_errors": ["Against 15 barriers of small molecules on Ru, Rh, Ir and NiAl, derived from measurements (three are those of functionals that match molecular beams, one of them RPBE), the mean absolute error was 0.41 eV (46% of the mean size) in rev-vdW-DF2, 0.50 (55%) in r²SCAN+rVV10, 0.35 (39%) in optB88-vdW and 0.16 (18%) in RPBE. On average rev-vdW-DF2 put the 7 from the gas 0.56 eV (77%) too low, the 5 splittings on the surface 0.29 eV (31%) too low and the 3 recombinations 0.28 eV (22%) too high. In rev-vdW-DF2, 29 differences between them of over 0.2 eV (0.87 on average) were 58% off, and 86% had the right sign. So rev-vdW-DF2 missed our pass mark (0.2 eV and 25%, with differences under 50% off and 85% right in sign). RPBE met it. Trends between faces are barely tested. No measured case had a halogen, a precursor or a large ligand, or was on Mo or a silicide.", "A random 162 steps were searched again on PET-MAD alone, about three times as hard and from another seed. In rev-vdW-DF2 its top was over 0.1 eV lower (about 14% of a typical barrier) in 24, and that much higher in 11. Only 10 of the lower ones were converged saddles that lead to the products, and those were at most 0.5 eV lower.", "As a test of the program alone, VASP made r²SCAN+rVV10 single points on the same structures for 1099 steps of smaller fragments without spin. Its barriers differed from our DFT code's by a mean 0.004 eV (0.6% of their mean size), and by at most 0.03."], "outcome": "The top is a saddle that was converged on DFT's forces, with a negative curvature along its mode. DFT relaxations from its two sides gave the structures before and after it. Those could stop at 0.05 eV/Å, so either may be a shelf and no true minimum.", "top_above_the_reactants_eV": {"rev-vdW-DF2": 0.73, "r²SCAN+rVV10": 0.79, "optB88-vdW": 0.74, "RPBE": 0.6, "range": "0.19 eV, 27% of their mean size (0.06 eV without RPBE)"}, "reaction_energy_eV": {"rev-vdW-DF2": -0.94, "r²SCAN+rVV10": -1.07, "optB88-vdW": -1.03, "RPBE": -1.0, "range": "0.13 eV, 13% of their mean size (0.13 eV without RPBE)", "signs": "agree"}, "rates": {"about": "By transition-state theory, at kT/h over the highest in free energy of the top and the two sides, with no tunnelling, diffusion or count of equivalent paths. Where two fragments meet, a constant is per site, and is to be multiplied by both coverages. The adsorbate's atoms vibrate harmonically on a rigid slab, with imaginary modes and those under 50 cm⁻¹ raised to that, which understates the entropy of what is loosely bound.", "°C": [200, 300, 400], "forward": {"rev-vdW-DF2_zero_point_change_to_the_top_eV": -0.09, "rev-vdW-DF2_prefactor_over_the_top_at_300_°C_per_s": "1.1e+13", "log10_rate_constant_per_s": {"rev-vdW-DF2": [6.2, 7.4, 8.3], "r²SCAN+rVV10": [5.5, 6.9, 7.9], "optB88-vdW": [6.1, 7.4, 8.3], "RPBE": [7.6, 8.6, 9.3], "range": [2.1, 1.7, 1.4], "range_without_RPBE": [0.7, 0.5, 0.4]}}, "backward": {"rev-vdW-DF2_zero_point_change_to_the_top_eV": 0.03, "rev-vdW-DF2_prefactor_over_the_top_at_300_°C_per_s": "2.0e+12", "log10_rate_constant_per_s": {"rev-vdW-DF2": [-5.8, -2.7, -0.5], "r²SCAN+rVV10": [-7.9, -4.4, -1.9], "optB88-vdW": [-6.9, -3.5, -1.2], "RPBE": [-5.2, -2.1, 0.0], "range": [2.7, 2.3, 1.9], "range_without_RPBE": [2.1, 1.7, 1.4]}}}, "in_rev-vdW-DF2": {"apart": {"cyclo[CCH2CHCHCH]*": "C to 2 Hf (×2); C to 1 Hf (×2)", "cyclo[CCHCHCHCH]*": "C to 1 Hf (×3)", "H*": "H to 1 Hf"}, "along_the_path": {"before": {"eV_against_the_top_on_the_structures_mesh": -0.71, "parting_C8–H10_Å": 1.12, "bonded": "C to 2 Hf (×2); C to 1 Hf (×2)"}, "top": {"eV_against_the_top_on_the_structures_mesh": 0.0, "parting_C8–H10_Å": 1.44, "bonded": "C to 2 Hf; C to 1 Hf (×4); H to 2 Hf"}, "after": {"eV_against_the_top_on_the_structures_mesh": -1.4, "parting_C8–H10_Å": 2.92, "bonded": "C to 2 Hf; C to 1 Hf (×4); H to 1 Hf"}}, "at_the_top": {"bonds_to_the_slab_Å": {"C1–Hf(s)": [2.35, 2.4], "C2–Hf(s)": [2.53], "C4–Hf(s)": [2.63], "C6–Hf(s)": [2.52], "C8–Hf(s)": [2.41], "H10–Hf(s)": [2.08, 2.17]}, "own_bonds_Å": {"C1–C2": 1.46, "C2–C4": 1.41, "C4–C6": 1.41, "C1–C8": 1.5, "C6–C8": 1.47}, "bader_charge_e": -1.37, "bader_charges_e": {"C1": -0.58, "C2": -0.16, "C4": -0.12, "C6": -0.21, "C8": -0.12}, "work_function_eV": {"clean": 2.87, "with_it": 3.12}, "d_band_centre_of_the_bonded_atoms_when_clean_eV": 1.44, "largest_move_of_a_slab_atom_Å": 0.7, "wavenumbers_cm-1": "772i 103 134 174 239 320 379 551 629 701 764 792 813 859 917 944 966 1035 1062 1077 1088 1178 1286 1345 1390 1411 3005 3048 3095 3120", "structure_Å": "C1 0.00 0.00 2.12; C2 -0.97 -1.04 2.43; H3 -2.05 -0.95 2.28; C4 -0.37 -2.21 2.93; H5 -0.88 -3.15 3.17; C6 1.02 -2.00 3.01; H7 1.76 -2.69 3.42; C8 1.28 -0.60 2.62; H9 2.04 0.00 3.13; H10 2.22 -0.76 1.55; Hf(s) -0.36 1.28 0.12; Hf(s) 0.62 -1.64 0.55; Hf(s) 3.62 -0.67 -0.11"}}, "run_times": ["a search for a fragment's poses with the learned potential PET-MAD (90 atoms): 552 s on 16 vCPUs (AMD EPYC).", "a search for a step's saddles with the learned potential PET-MAD (90 atoms): 787 s on 16 vCPUs (AMD EPYC).", "rev-vdW-DF2 search for a saddle and its ends in our DFT code, with the learned potential PET-MAD choosing the steps, 2 runs (90 atoms): 930 to 939 s each on 16 vCPUs (AMD EPYC).", "rev-vdW-DF2 relaxation of a slab in our DFT code (80 atoms): 41 s on 16 vCPUs (AMD EPYC).", "rev-vdW-DF2 single point on a slab in our DFT code, with a search for lower electronic states, 3 runs (80 to 90 atoms): 50 to 641 s each on 16 vCPUs (AMD EPYC, Intel Xeon).", "r²SCAN+rVV10 single point on a slab in our DFT code, with a search for lower electronic states, 2 runs (80 to 90 atoms): 185 to 279 s each on 16 vCPUs (AMD EPYC).", "optB88-vdW single point on a slab in our DFT code, with a search for lower electronic states, 2 runs (80 to 90 atoms): 68 to 95 s each on 16 vCPUs (AMD EPYC).", "RPBE single point on a slab in our DFT code, with a search for lower electronic states, 2 runs (80 to 90 atoms): 60 to 68 s each on 16 vCPUs (AMD EPYC).", "searches for saddles and their ends with a learned potential, and not DFT (90 atoms): 34 s on one shared H100.", "rev-vdW-DF2 force constants of an adsorbate by finite differences in our DFT code, 2 runs (90 atoms): 552 to 725 s each on 16 vCPUs (AMD EPYC)."]}